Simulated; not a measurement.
{"formula": "CaCuAl3", "space_group": "Pnma", "property": "Bader charges", "method": {"name": "r²SCAN, with Bader's analysis of the density", "program": "our DFT code", "known_error": "In our tests on over 100 crystals, our DFT code's and VASP's mean charges of an element differed by 0.01 e in the median, and by about 0.3 e at most, in perchlorates, where our DFT code's match a calculation with all the electrons."}, "notes": ["Sites are numbered by element in the order of the structure's list, and are given only where an element's atoms differ by 0.05 e or more.", "A Bader charge is not an oxidation state: in a salt it's usually smaller, and in an alloy it also counts how the atoms share the space.", "Our own script averages the atoms' charges, and gives any maximum of the density on a bond between two like atoms of a non-metal or metalloid to those atoms.", "Electrons between the atoms, as in an electride, count as an atom's unless the density has a maximum there."], "structure": {"cell": {"a": 8.18, "b": 4.053, "c": 11.082}, "sites": [["Ca", "4c", 0.1809, 0.25, 0.0014], ["Cu", "4c", 0.1159, 0.25, 0.3657], ["Al", "4c", 0.0593, 0.25, 0.5893], ["Al", "4c", 0.3548, 0.25, 0.7225], ["Al", "4c", 0.3927, 0.25, 0.2784]], "relaxed_in": "r²SCAN", "starting_structure": "a calculated one from the Alexandria database"}, "values": {"mean_charges_e": {"Ca": 1.29, "Cu": -2.69, "Al": 0.46}, "charges_of_unlike_sites_e": {"Al1": 0.77, "Al2": 0.15, "Al3": 0.47}, "mean_basin_volumes_Å3": {"Ca": 14.4, "Cu": 26.3, "Al": 17.0}}, "ground_state": {"method": "r²SCAN", "program": "our DFT code", "energy_above_hull_meV_per_atom": 23, "magnetic_order": "none"}, "run_times": {"this_property": ["Our DFT code, r²SCAN single point with Bader charges (20 atoms, 270 k-points): 27 s on 16 vCPUs (Intel Xeon)."]}}